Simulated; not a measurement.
{"formula": "SrMgF4", "space_group": "P2_1", "property": "relaxed structure and ground state", "method": {"name": "BEEF-vdW", "program": "VASP 6.6.1", "in_general": "The crystal is relaxed with density functional theory in VASP, a plane-wave PAW code, using BEEF-vdW, a nonlocal van der Waals functional that was trained on molecules, solids and surfaces, with spin. DFT starts from a learned potential's guess (PET-MAD or PET-OMat) where that lies near the starting structure, and from the starting structure too where the guess goes far. A few collinear magnetic orders are tried wherever a moment survives, and the relaxation keeps the starting symmetry unless such an order lowers it. All this is at 0 K, for perfectly ordered crystals, without zero-point energy, spin–orbit coupling or a Hubbard U. VASP gives the energies, forces and stresses, and our own optimiser moves the atoms and the cell, with the stress corrected for the finite cutoff."}, "structure": {"cell": {"a": 7.745, "b": 17.238, "c": 7.959, "beta": 104.84}, "sites": [["Sr", "2a", 0.1593, 0, 0.1634], ["Sr", "2a", 0.1426, 0.6699, 0.6608], ["Sr", "2a", 0.1669, 0.3349, 0.6659], ["Sr", "2a", 0.1875, 0.6824, 0.1686], ["Sr", "2a", 0.2035, 0.0171, 0.6802], ["Sr", "2a", 0.222, 0.3548, 0.1806], ["Mg", "2a", 0.3276, 0.8588, 0.4573], ["Mg", "2a", 0.3328, 0.8569, 0.9575], ["Mg", "2a", 0.3329, 0.1923, 0.96], ["Mg", "2a", 0.341, 0.1925, 0.4573], ["Mg", "2a", 0.3404, 0.5244, 0.4629], ["Mg", "2a", 0.3412, 0.5253, 0.9588], ["F", "2a", 0.0943, 0.9199, 0.8743], ["F", "2a", 0.099, 0.585, 0.3845], ["F", "2a", 0.101, 0.9237, 0.4269], ["F", "2a", 0.0999, 0.2572, 0.9268], ["F", "2a", 0.1163, 0.26, 0.3763], ["F", "2a", 0.1104, 0.589, 0.9181], ["F", "2a", 0.1639, 0.7644, 0.4313], ["F", "2a", 0.1721, 0.0999, 0.402], ["F", "2a", 0.1716, 0.4332, 0.9015], ["F", "2a", 0.1879, 0.0958, 0.9403], ["F", "2a", 0.2115, 0.426, 0.448], ["F", "2a", 0.2113, 0.7568, 0.9077], ["F", "2a", 0.2754, 0.1921, 0.6925], ["F", "2a", 0.2777, 0.8577, 0.1942], ["F", "2a", 0.3297, 0.5487, 0.7085], ["F", "2a", 0.3438, 0.5046, 0.2105], ["F", "2a", 0.3774, 0.8709, 0.7181], ["F", "2a", 0.3779, 0.2053, 0.2183], ["F", "2a", 0.4229, 0.9714, 0.4527], ["F", "2a", 0.4309, 0.9667, 0.0105], ["F", "2a", 0.4294, 0.3044, 0.9505], ["F", "2a", 0.4386, 0.6325, 0.4433], ["F", "2a", 0.4539, 0.2975, 0.5245], ["F", "2a", 0.4501, 0.6304, 0.0384]], "relaxed_in": "BEEF-vdW", "starting_structure": "a measured one from the Crystallography Open Database", "before_relaxation": {"space_group": "P2_1", "cell": {"a": 7.493, "b": 16.925, "c": 7.825, "beta": 105.04}, "sites": [["Sr", "2a", 0.1619, 0, 0.1651], ["Sr", "2a", 0.1635, 0.6701, 0.6649], ["Sr", "2a", 0.1692, 0.3342, 0.6655], ["Sr", "2a", 0.1836, 0.6773, 0.1689], ["Sr", "2a", 0.2084, 0.0159, 0.6802], ["Sr", "2a", 0.2217, 0.3509, 0.1805], ["Mg", "2a", 0.329, 0.8571, 0.4579], ["Mg", "2a", 0.3296, 0.8553, 0.9568], ["Mg", "2a", 0.3317, 0.1908, 0.9597], ["Mg", "2a", 0.3367, 0.1904, 0.4568], ["Mg", "2a", 0.3366, 0.5228, 0.4621], ["Mg", "2a", 0.3408, 0.523, 0.9577], ["F", "2a", 0.0934, 0.9186, 0.8749], ["F", "2a", 0.0952, 0.5835, 0.3906], ["F", "2a", 0.0993, 0.922, 0.4246], ["F", "2a", 0.1006, 0.2561, 0.9221], ["F", "2a", 0.1079, 0.2565, 0.3804], ["F", "2a", 0.1103, 0.5874, 0.9095], ["F", "2a", 0.1631, 0.7637, 0.4274], ["F", "2a", 0.1717, 0.0972, 0.4035], ["F", "2a", 0.1715, 0.4314, 0.9036], ["F", "2a", 0.1778, 0.0958, 0.9344], ["F", "2a", 0.2035, 0.4248, 0.4416], ["F", "2a", 0.2036, 0.7564, 0.9114], ["F", "2a", 0.2838, 0.1893, 0.6962], ["F", "2a", 0.2872, 0.8586, 0.1963], ["F", "2a", 0.3337, 0.5418, 0.7102], ["F", "2a", 0.3437, 0.5101, 0.2099], ["F", "2a", 0.3753, 0.867, 0.719], ["F", "2a", 0.3776, 0.2042, 0.2174], ["F", "2a", 0.4252, 0.97, 0.4613], ["F", "2a", 0.4286, 0.966, 0.0008], ["F", "2a", 0.4302, 0.3029, 0.9537], ["F", "2a", 0.4351, 0.6329, 0.4534], ["F", "2a", 0.4467, 0.297, 0.5192], ["F", "2a", 0.4481, 0.6293, 0.0251]]}}, "values": {"volume_Å3_per_atom": 14.27, "density_g_per_cm3": 3.65, "formation_energy_eV_per_atom": -3.876, "band_gap_eV": 6.88, "least_direct_gap_eV": 6.88, "magnetic_order": "none"}, "measured": ["Measured at 298 K: a = 7.493 Å, b = 16.925 Å, c = 7.825 Å and β = 105.04° (Ishizawa et al., Acta Crystallographica C, 2001; COD 2012071). The relaxed volume is 7.2% larger. In the measured cell, the relaxed fractional coordinates put every atom within 0.16 Å of its measured place."], "notes_on_the_results": {"notes": ["Relaxed SrMgF₄: space group P2_1, 72 atoms in the primitive cell, 14.27 Å³ per atom, 3.65 g/cm³", "Neighbours: Sr1 and Sr3 have 9 F at 2.43 to 2.81 Å. Sr2 has 7 F at 2.42 to 2.65 Å [1 more F at 3.27 Å]. Sr4 has 9 F (7 at 2.49 to 2.67 and 2 at 3.10 to 3.18 Å) [1 more F at 3.28 Å]. Sr5 has 11 F at 2.50 to 3.49 Å [1 more F at 3.60 Å]. Sr6 has 10 F at 2.48 to 3.03 Å. Mg1, Mg2, Mg3, Mg4, Mg5 and Mg6 have 6 F at 1.96 to 2.10 Å [MgF₆ octahedron, angles 78 to 102°]. F1, F2, F3, F4, F5, F6, F7, F8 and F9 have 1 Mg at 2.04 to 2.10 Å and 3 Sr at 2.49 to 2.76 Å. F10, F11 and F12 have 1 Mg at 1.96 to 1.99 Å and 2 Sr at 2.42 to 2.50 Å. F13 and F14 have 2 Mg at 2.03 to 2.06 Å (154 to 158° apart) and 2 Sr (1 at 2.59 to 2.61 and 1 at 3.06 to 3.10 Å). F15, F22 and F24 have 2 Mg at 1.98 to 2.03 Å (139 to 156° apart) and 1 Sr at 2.51 to 2.67 Å. F16 has 2 Mg at 2.03 and 2.05 Å (160° apart) and 3 Sr (1 at 2.74, 1 at 3.28 and 1 at 3.40 Å). F17, F19, F20, F21 and F23 have 2 Mg at 1.97 to 2.08 Å (135 to 156° apart) and 2 Sr at 2.68 to 3.03 Å. F18 has 2 Mg at 2.01 Å (158° apart) and 1 Sr at 2.83 Å. The shortest Sr–Mg distance is 3.40 Å, Mg–Mg 3.75 Å and Sr–Sr 3.96 Å.", "Formation energy: −3.876 eV per atom, from fcc Sr (space group Fm-3m), hcp Mg (space group P6_3/mmc) and F₂ molecules.", "Magnetism: no moments survive from a start with parallel spins.", "Band gap (BEEF-vdW): 6.88 eV, direct, at Γ."]}, "run_times": {"this_calculation": ["The learned potential PET-MAD, first guess at the structure, which DFT may not use (72 atoms): 14 s on 4 vCPUs (Intel Xeon).", "VASP, BEEF-vdW single point, 2 runs (72 atoms): 26 min (6 k-points, spin-polarised, light settings) and 96 min (20 k-points) on 32 vCPUs (AMD EPYC).", "The learned potential PET-OMat, finite-difference Hessian to precondition DFT's relaxation (72 atoms): 48 s on 4 vCPUs (AMD EPYC).", "VASP, BEEF-vdW relaxation (72 atoms, 6 k-points, 7 steps): 1.8 h on 32 vCPUs (AMD EPYC).", "VASP, BEEF-vdW single point with band energies (72 atoms, 12 k-points, bands at 47 k-points): 1.9 h on 32 vCPUs (AMD EPYC).", "Together these used 184 vCPU-hours."]}}